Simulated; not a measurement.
{"formula": "Gd2HfO5", "space_group": "Cmcm", "property": "relaxed structure and formation energy", "method": {"name": "r²SCAN", "program": "dft", "known_error": "On oxides and halides in our tests, it missed measured formation enthalpies by 0.07 eV per atom and volumes by 1% on average. Its competing phases and elements may have used one too. Put on one zero, their energies agreed within 0.13 meV per atom in nine of ten, but about one magnetic run in fifty ended in another state."}, "notes": ["A learned potential took the relaxation's first steps, and DFT finished it. No distortion of lower symmetry was looked for, except any that an order of spins or orbitals brings, so the crystal may be unstable against one.", "The values with spin–orbit coupling rest on a further run, with no atom moved and the spins started along c. All the others leave it out.", "The hull is built from a list of measured and predicted phases of these elements, in the same method. Most of those were relaxed by a learned potential and then loosely by DFT, which in a few left the potential's cell as it was.", "In our tests the cohesive energies of 22 transition metals missed by 0.4 eV per atom on average, and a compound carries its elements' errors in proportion.", "A label such as O1 counts that element's sites, in the structure's order.", "The formation energy is relative to ferromagnetic hcp Gd, hcp Hf and O₂ molecules.", "The relaxed crystal is itself among the listed phases, one from the Materials Project.", "The gap in r²SCAN is typically 20 to 30% too narrow, by our tests.", "r²SCAN can choose the wrong magnetic order, or give one to a crystal that really has none."], "values": {"formation_energy_eV_per_atom": -3.727, "energy_above_hull_meV_per_atom": 55, "cohesive_energy_eV_per_atom": 7.3, "band_gap_eV": 4.25, "gap_is_direct": false, "least_direct_gap_eV": 4.45, "density_g_per_cm3": 7.42, "volume_Å3_per_atom": 16.02, "magnetic_order": "antiferromagnetic", "kind_of_order_is_decided_in_this_method": true, "net_moment_μB_per_formula_unit": 0.0, "formation_energy_with_spin_orbit_eV_per_atom": -3.725, "band_gap_with_spin_orbit_eV": 4.23, "dimensions_of_bonding": 3, "is_polar": false, "nearest_neighbours_Å": {"Hf–O": 2.02, "Gd–O": 2.22}, "neighbours": {"Gd": "6 O at 2.22 to 2.49 Å", "Hf": "6 O (2 at 2.02, 2 at 2.15 and 2 at 2.17 Å)", "O1": "2 Hf at 2.15 Å (146° apart) and 2 Gd at 2.49 Å", "O2": "1 Hf at 2.02 Å and 2 Gd at 2.22 and 2.29 Å", "O3": "1 Hf at 2.17 Å and 3 Gd (2 at 2.23 and 1 at 2.42 Å)"}, "shortest_distances_of_other_pairs_Å": {"Gd–Hf": 3.49, "Gd–Gd": 3.5}, "lowest_mixture_of_other_formulas": [{"formula": "Gd4Hf3O12", "space_group": "P-1", "share_of_atoms": 0.792, "formation_energy_eV_per_atom": -3.797, "structure_is_by_analogy": true}, {"formula": "Gd2O3", "space_group": "Ia-3", "share_of_atoms": 0.208, "formation_energy_eV_per_atom": -3.722, "structure_is_from": "the Materials Project"}], "energy_above_that_mixture_meV_per_atom": 55}, "structure": {"cell": {"a": 4.117, "b": 11.4, "c": 10.922}, "sites": [["Gd", "8f", 0, 0.1392, 0.0676], ["Hf", "4c", 0, 0.8252, 0.25], ["O", "4c", 0, 0.2706, 0.25], ["O", "8f", 0, 0.0491, 0.6195], ["O", "8f", 0, 0.288, 0.5901]], "relaxed_in": "r²SCAN", "before_relaxation": {"source": "a calculated one from the Materials Project", "space_group": "Cmcm", "cell": {"a": 4.148, "b": 11.422, "c": 10.973}, "sites": [["Gd", "8f", 0, 0.1387, 0.0674], ["Hf", "4c", 0, 0.8233, 0.25], ["O", "4c", 0, 0.2697, 0.25], ["O", "8f", 0, 0.0501, 0.6199], ["O", "8f", 0, 0.2898, 0.5907]]}}, "notes_on_the_results": {"notes": ["Through its 6 O, Gd shares edges with 3 Gd and 3 Hf, and corners with 3 Gd (Gd–O–Gd 106 to 134°) and 1 Hf. Through its 6 O, Hf shares edges with 6 Gd, and corners with 2 Gd and 2 Hf (Hf–O–Hf 146°).", "Another structure of this formula, one from the Materials Project in space group Pnma, lies 6 meV per atom below the crystal. That structure has a formation energy of −3.733 eV per atom and 14.7 Å³ per atom, and is listed with 32 atoms in its primitive cell. On its own mesh of k-points, that structure's gap is 4.3 eV in r²SCAN (a full calculation may find another magnetic order, and a gap that differs by about 1 eV).", "The band gap is indirect, from a point near k = (0.36, 0, 0) to Γ. The least direct gap lies at Γ. Here k is in the reciprocal axes of the conventional cell."]}, "run_times": {"relaxation_and_ground_state": ["r²SCAN single point, 7 runs (16 atoms, 48 k-points, spin-polarised): from 14 s to 21 s (both of those: light settings) on 4 vCPUs (AMD EPYC), summing to 2.0 min.", "r²SCAN single point, 11 runs (spin-polarised): from 11 s (32 atoms, 24 k-points, light settings) to 31 s (16 atoms, 180 k-points) on 16 vCPUs (AMD EPYC), summing to 3.0 min.", "r²SCAN relaxation (16 atoms, 48 k-points, spin-polarised, 6 steps): 15 s on 16 vCPUs (AMD EPYC).", "r²SCAN single point with band energies, 2 runs (16 atoms, 180 k-points, spin-polarised): 19 s (bands at 51 k-points) and 29 s (bands at 12 k-points) on 16 vCPUs (AMD EPYC).", "r²SCAN single point with band energies (16 atoms, 24 k-points, bands at 11 k-points, spin-polarised): 30 s on 4 vCPUs (AMD EPYC).", "r²SCAN+SOC single point with band energies (16 atoms, 24 k-points, bands at 11 k-points): 69 s on 16 vCPUs (AMD EPYC).", "Together these used 93 vCPU-minutes."]}}